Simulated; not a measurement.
{"film": "amorphous In–Ga oxide (In:Ga = 1:2)", "defect": "an oxygen vacancy", "method": "Plane-wave PAW DFT in VASP 6.6.1, with the potentials In_d, Ga_d_GW, Zn, O and H, at 450 eV, in a periodic amorphous cell of about 72 metal atoms, made self-consistent at the one k-point (¼, ¼, ¼). Each run begins with a rough one in PBEsol, which in a charged cell gives a BRMIX warning, as it starts from neutral atoms. Every run is a single point at a structure that r²SCAN relaxed in our DFT code, in a cell that a learned potential had quenched. A defect's structure is a minimum from a search about one site. It needn't be the lowest there, nor its charge the stable one. The cell has one defect for about 100 O, and a uniform background cancels any charge. Its O are matched to the perfect film's by the least movement, which also names any vacant site, and a distance from the defect is from the nearest of that site and its H. r²SCAN and LAK are meta-GGAs, and HSE06 is a screened hybrid. A shift is a core electron's binding energy, as XPS sees it, less its element's mean in the perfect cell. An initial-state shift has no hole, and is that of the depth of r²SCAN's 1s level, for the metals too. A shift with the hole comes from the cost in total energy of taking an electron from one atom's O 1s, In 3d, Ga 2p or Zn 2p shell and out of the cell, while the valence electrons relax, without spin, and the atoms and the other core electrons are held. That cost less the 1s level's depth is set against its mean over eight O, or two atoms of that metal, drawn at random from the perfect cell, and the difference is added to the initial-state shift. A defect's cell is aligned with the perfect one on the levels of the half of the atoms that lie furthest from the defect. The atoms described are any hydroxyl's O, the nearest metal to any H on metal and, where electrons are trapped, the nearby metal or pair of metals whose spheres gain most s electrons in r²SCAN. Beside an H, those must also match the metals that hold the electrons in our DFT code. If that leaves no O or no metal, the most changed one is added, which is that within 4 Å whose 1s level the defect moves most, up or down. In, Ga and Zn count as bonded to O within 2.65, 2.35 and 2.5 Å, and to H within 2.45, 2.2 and 2.25, and H to O within 1.3.", "film's_making": "The film is modelled by 8 cubic, periodic and stoichiometric cells of 180 atoms, with no surface and no hydrogen of their own. A learned potential cooled each from a melt, at 10 K/ps from 1,900 to 700 K, at no pressure. r²SCAN relaxed the cells to zero pressure, though a cube keeps a shear stress of about 1 GPa, and aged them: it put a vacancy (neutral, and +2) or a proton at each O, or a hydride beside each metal atom, relaxed, undid that and relaxed again, and kept any form that was over 0.04 eV lower with no O–O or metal–metal bond. A wider search can still find lower ones. A sputtered or ALD film isn't made so, and its structure may differ.", "known_errors": "An initial-state shift can have the wrong sign beside a defect: in our first 450 or so defects, r²SCAN's hole added 0.4 to 1.0 eV at a hydroxyl, and took 0.3 to 1.0 eV from a metal with trapped electrons, 0.2 ± 0.1 from a hydride's metal and 0.1 ± 0.2 from an O beside a vacancy. Beside a charged defect that was alone, with no free carriers, the shifts would be roughly 0.2 eV higher for each positive charge and lower for each negative one, which can be 100% of them, and that isn't added. The few drawn atoms leave the zero of the shifts with a hole unsure by about 0.04 eV, or 8% of a shift of 0.5 eV. In five defects' cells, a cutoff of 600 eV or four k-points moved r²SCAN's shifts by at most 0.01 eV, or 2% of their mean size. Between gases, such shifts were within about 5% of those of PySCF with all electrons, though each metal had only two or three gases. No larger cell was tried, and no second code has repeated a film.", "lab_check": "Against hydroxyls' measured O 1s shifts in eight crystalline hydroxides and oxyhydroxides, r²SCAN's were 14% (0.16 eV) off on average, mostly too small, which passes our bar of 25%. LAK's and HSE06's were 12% off. In amorphous InGaZnO₄, ZnGa₂O₄ and ZnAl₂O₄, seven separations of O 1s from a metal's line, less the same in that metal's own oxide, were 92% (0.23 eV) off in r²SCAN, which misses that bar, though the sources themselves scatter by 0.1 to 0.3 eV. The shifts of metal–metal bonds in GaSe and InSe had the right sign and were 33% too small, but are too few for a test. No shift at a vacancy or a hydride was checked.", "series": "XPS shifts: oxygen vacancies in amorphous In–Ga oxide (In:Ga = 1:2)", "cell": {"name": "cell 7, site 124", "atoms_with_no_defect": "In24 Ga48 O108", "side_Å": 13.11, "film's_density_g/cm³": 5.82}, "charge": "+2", "metals_about_the_vacant_site_in_the_perfect_film": "In2Ga", "atoms_within_4_Å_of_the_defect_or_described_below,_by_their_numbers_in_this_cell,_xyz_in_Å": "the vacant site: 0.00 0.00 0.00; O 102: 0.76 0.97 0.95; Ga 58: 1.53 -0.74 1.08; In 19: 0.37 1.71 -1.23; O 83: -2.34 0.29 0.10; In 11: -1.25 1.51 1.53; O 110: -0.03 -1.78 1.84; O 116: 1.44 0.07 -2.16; O 111: 1.79 -2.14 -0.09; O 72: -0.69 -2.69 -0.93; In 0: 0.82 -1.96 -2.12; O 112: -0.84 2.93 0.05; O 152: 3.07 0.33 0.08; In 16: -2.57 -1.80 -0.60; Ga 25: 0.23 -3.22 0.67; Ga 36: 2.50 2.10 0.82; Ga 59: -1.70 -1.43 2.60; O 172: -0.84 1.65 -2.95; O 104: 2.15 2.74 -0.89; O 149: -2.22 0.29 2.88; Ga 61: 3.30 0.12 -1.77; O 82: 2.58 -0.81 2.60; O 173: -2.73 -2.39 1.46; O 85: -3.09 -0.84 -2.37", "about_this_form": ["A wider search in r²SCAN has since found a lower form at this site and charge."], "atoms": [{"line": "O 1s of atom 102", "is": "the most changed O within 4 Å", "neighbours_(and_how_many_O_each_metal_has)": "Ga at 1.88 Å (5 O), Ga at 2.08 Å (5 O), In at 2.17 Å (5 O), In at 2.34 Å (5 O)", "from_the_defect_Å": 1.56, "in_the_perfect_film": "Ga at 1.94 Å (5 O), Ga at 2.03 Å (6 O), In at 2.16 Å (5 O), In at 2.36 Å (6 O)", "moved_from_there_Å": 1.18, "initial-state_shift_in_r²SCAN_eV": 0.83, "of_which_the_change_from_the_perfect_film_eV": 0.79, "shift_with_the_hole_eV": {"r²SCAN": 0.52, "LAK": 0.53, "HSE06": 0.54}}, {"line": "In 3d of atom 19", "is": "the most changed metal within 4 Å", "neighbours": "O at 2.08, 2.10, 2.14, 2.17 and 2.34 Å; nearest metal Ga at 2.98 Å", "from_the_defect_Å": 2.14, "in_the_perfect_film": "O at 2.09, 2.09, 2.10, 2.19 and 2.20 Å; nearest metal Ga at 3.12 Å", "moved_from_there_Å": 0.18, "initial-state_shift_in_r²SCAN_eV": 0.69, "of_which_the_change_from_the_perfect_film_eV": 0.69, "shift_with_the_hole_eV": {"r²SCAN": 0.63, "LAK": 0.65, "HSE06": 0.67}}], "other_atoms_within_4_Å": {"columns": "the atom (and its neighbours), its distance from the defect in Å, its initial-state shift in r²SCAN, and the change in that from the perfect film, in eV", "rows": ["Ga 58 (5 O, was 6 O) 2.01 0.17 0.45", "O 83 (In2Ga) 2.36 -0.33 0.58", "In 11 (5 O, was 6 O) 2.49 0.12 0.30", "O 110 (Ga3) 2.56 0.46 0.26", "O 116 (In2Ga) 2.60 0.39 0.48", "O 111 (In2Ga2) 2.80 0.07 0.24", "O 72 (In3Ga) 2.93 0.17 -0.01", "In 0 (5 O) 3.00 0.05 0.17", "O 112 (In2Ga) 3.05 0.09 0.30", "O 152 (InGa3) 3.09 0.20 0.09", "In 16 (6 O, was 5 O) 3.20 -0.21 -0.12", "Ga 25 (5 O) 3.30 0.28 0.09", "Ga 36 (5 O) 3.36 0.41 0.40", "Ga 59 (4 O) 3.42 0.04 0.04", "O 172 (InGa2) 3.48 0.89 0.19", "O 104 (In2Ga) 3.59 -0.05 0.09", "O 149 (InGa2) 3.65 -0.13 0.12", "Ga 61 (4 O) 3.75 0.32 0.13", "O 82 (In3Ga) 3.75 0.43 0.51", "O 173 (InGa2) 3.91 -0.07 -0.02", "O 85 (In2Ga) 3.99 -0.29 0.02"]}, "initial-state_shifts_in_r²SCAN_of_the_cell's_107_O": {"mean_change_from_the_perfect_film_of_the_14_within_4_Å_eV": 0.26, "greatest_eV": {"here": 1.09, "at_the_same_sites_in_the_perfect_film": 1.1}, "number_over_+0.8_eV": {"here": 4, "at_the_same_sites_in_the_perfect_film": 2}}, "rough_addition_to_the_shifts_beside_the_defect_if_it_were_alone,_with_no_background_or_free_carriers,_as_a_point_charge_in_the_film's_calculated_static_permittivity_eV": 0.4, "mean_seconds_for_one_hole_on_16_vCPUs,_with_the_last_two_starting_from_r²SCAN's_orbitals": {"the start in PBEsol": 238, "r²SCAN": 306, "LAK": 388, "HSE06": 1986}, "run_times": ["r²SCAN ground state, with core levels and field gradients, in VASP, 2 runs (179 to 180 atoms): 542 to 566 s each on 16 vCPUs (Intel Xeon).", "single points with a core hole in r²SCAN, then LAK, then HSE06, in VASP, 2 runs (179 atoms): 2,661 to 3,178 s each on 16 vCPUs (Intel Xeon).", "LAK ground state, with core levels and field gradients, in VASP (179 atoms): 742 s on 16 vCPUs (Intel Xeon).", "HSE06 ground state, with core levels and field gradients, in VASP (179 atoms): 4,140 s on 16 vCPUs (AMD EPYC)."]}